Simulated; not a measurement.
{"material": "amorphous SiO₂/largely crystalline HfO₂ with an oxide layer of 50% Gd and 50% La, at 10.9×10¹⁴ cations/cm²", "family": "thinner and thicker dipole layers between amorphous silica and largely crystalline hafnia", "design": {"dopant": "Gd", "codopant": "La", "share": 50, "cations": 12}, "added_cations_1e14_per_cm2": {"Gd": 5.44, "La": 5.44}, "method": "Learned potentials made this structure. NEP89 quenched the two films, and PET-MAD relaxed them, and then, with every mass set to 25 u, melted the middle of the stack at 5000 K, held it at 3200 K for 4.5 ps, cooled it to 1400 K in 9 ps and then to 100 K, and relaxed it. r²SCAN in VASP at 420 eV (PAW, Γ point, dipole correction) then relaxed it for up to 12 steps, towards 0.12 eV/Å. Atoms tagged 0 stayed where the potentials put them, and those tagged 2 moved as one body. A threshold shift is the vacuum step of a blank, which is the same stack with a layer of HfO₂, less this stack's. The learned potential is poor for open 4f shells, so it melted Y in place of Gd, and only the DFT relaxation tells the two apart. There Gd is trivalent, with its 4f electrons held in the core, so their levels are left out of the gap. Our DFT code has no PAW file of Eu, Gd or Yb with 4f in the core, so VASP calculated these cells. The undoped ones are our DFT code's. The blank's layer has as many cations as this one. What HSE06 adds to the blank is taken from a blank with eight. No cell was tested for whether bonds still join the silica to the hafnia.", "check_against_measurements": "At this dose the method failed its check. With La, Al and Y, mean shifts from the blank were 0.37 V off, where predicting no shift gives 0.29, though the three came out in the measured order. From the stack with no layer, which wasn't the check's zero, they were 0.20 V off. The measured values were interpolated or scaled from other doses, and the other elements and quantities are unchecked at this one. Measured with Gd alone, in other stacks: about −0.35 V from a cap of unknown dose, though +0.11 V without the gate's silicon overlayer (Caraveo-Frescas et al., Applied Physics Letters, 2012). Measured with La alone, in other stacks: −55 mV for each 10¹⁴/cm² (Suarez-Segovia et al., IEEE Electron Device Letters), and −0.35 V from a cap of unknown dose (Sato et al., VLSI Symposium 2008).", "limits": "There is no silicon channel, gate metal or fixed charge, and the layer was put at the interface by hand. The potentials have no explicit long-range electrostatics. PET-MAD's energies favour large dipoles more than r²SCAN's do, so it probably exaggerates differences between layers. The slab's free faces can set its gap. The melt's height is fixed by an assumed volume for each oxide, which the added thickness mostly repeats.", "note": "This is one small glass. Its step scatters from glass to glass by 0.6 to 1.2 V, depending on the layer, so only the mean of many is a prediction. A state's shares are of its weight inside VASP's PAW spheres, and another division would give other shares.", "zero_of_the_shifts": "The blank only adds HfO₂ to HfO₂, which should shift nothing, yet its vacuum step lies 0.41 ± 0.05 V from that of the stack with no layer, for an unknown cause. So the zero of these shifts is unsure by about that much, and those from the blank were mostly more negative than the measured ones.", "threshold_shift_of_all_cells_V": {"mean": -0.717, "standard_error": 0.077, "cells": 127, "mean_from_the_stack_with_no_layer": -0.307}, "r2SCAN": {"vacuum_step_hafnia_less_silica_eV": -0.666, "slab_gap_eV": 4.249, "highest_filled_state_shares": {"Si": 0.0, "O": 0.92, "Hf": 0.0, "Gd": 0.03, "La": 0.05}, "lowest_empty_state_shares": {"Si": 0.0, "O": 0.14, "Hf": 0.81, "Gd": 0.02, "La": 0.03}, "threshold_shift_V": -0.991, "largest_force_left_eV_per_angstrom": 0.362, "dopants": {"Gd": {"effective_coordination_number": 4.93, "oxygen_bond_angstrom": 2.276, "share_of_its_oxygens_on_Si": 0.42, "share_of_its_oxygens_on_Hf": 0.38}, "La": {"effective_coordination_number": 5.19, "oxygen_bond_angstrom": 2.434, "share_of_its_oxygens_on_Si": 0.38, "share_of_its_oxygens_on_Hf": 0.46}}, "Si_O_Si_bridges": 39, "oxygens_on_one_Si": 18, "O_O_bonds": 0}, "structure_from_the_learned_potentials": {"cell_angstrom": [10.5, 10.5, 31.0], "elements": "Si O Si Si Si O O O O Si O O Si O O O O O Si O O Si O O Si Si O Si O Si O O O O Si O O Si O Si O O O Si Si O Si Si Si O Si O O O Si O O O O O O O O Si O O O O O Si O O Hf O Hf O O O O O O Hf O O O Hf Hf O Hf O O Hf Hf Hf O O Hf O Hf O O Hf Hf Hf O Hf O O O Hf O O Hf Hf Hf O O O O O O Hf O O Hf O O O O O O O O O O Hf O O Hf Hf O O O O O O Gd O La O O O Gd La La O Gd La Gd La O O O O Gd O O O La O Gd O O O", "tags": "000010011100010000011100110110011101101110000110110000111001101111001000221212122212212122222111211121122122221122122121122111222221111112111111111111111111111111111111111111", "positions_angstrom": [[8.664, 9.329, 6.469], [10.185, 8.838, 6.408], [7.684, 6.596, 6.322], [7.259, 2.282, 8.748], [8.825, 8.514, 11.446], [2.057, 10.131, 6.39], [5.978, 1.662, 7.954], [4.793, 7.008, 12.411], [3.682, 9.98, 12.72], [2.692, 2.299, 9.404], [9.453, 3.037, 5.475], [3.985, 9.291, 7.865], [4.941, 5.082, 6.495], [10.166, 8.204, 10.572], [10.035, 4.465, 7.724], [1.264, 8.725, 8.454], [8.048, 9.364, 7.989], [1.68, 3.224, 8.521], [7.469, 8.053, 8.789], [5.175, 1.485, 11.84], [3.665, 7.328, 9.866], [4.971, 10.363, 11.783], [6.226, 5.941, 5.979], [8.746, 0.332, 5.859], [5.233, 4.312, 9.366], [4.027, 6.416, 11.151], [8.416, 2.32, 7.633], [9.314, 0.843, 10.633], [4.08, 3.226, 9.65], [5.539, 1.998, 6.408], [4.389, 0.881, 6.138], [6.308, 9.854, 12.532], [1.081, 10.272, 13.372], [7.918, 1.393, 9.934], [3.386, 0.126, 7.179], [1.502, 3.686, 12.66], [0.608, 4.881, 10.214], [2.026, 5.938, 6.343], [9.677, 1.945, 11.72], [3.394, 1.336, 18.748], [6.735, 3.697, 9.344], [6.88, 1.986, 5.486], [7.811, 8.13, 5.721], [4.512, 8.522, 9.166], [0.859, 4.606, 8.638], [10.484, 0.185, 9.714], [1.135, 5.003, 11.771], [1.22, 8.806, 6.832], [2.184, 9.335, 12.64], [5.166, 5.263, 10.691], [9.922, 4.499, 6.095], [8.8, 5.603, 5.7], [1.813, 5.718, 7.944], [5.887, 7.891, 8.648], [9.082, 9.444, 17.036], [8.593, 7.853, 12.883], [1.932, 6.34, 16.177], [4.932, 5.23, 8.099], [3.539, 5.602, 5.877], [1.915, 9.238, 11.02], [2.754, 5.509, 11.604], [0.9, 5.006, 5.579], [4.813, 9.662, 10.313], [0.744, 9.221, 9.909], [7.704, 7.908, 10.393], [6.96, 3.737, 12.624], [4.967, 3.49, 6.184], [1.839, 7.519, 6.09], [4.521, 2.434, 19.244], [8.409, 1.913, 6.062], [7.998, 6.759, 7.937], [3.024, 1.074, 8.423], [6.129, 5.312, 23.999], [7.241, 3.562, 23.708], [4.689, 10.362, 21.411], [9.962, 0.06, 23.511], [3.175, 0.249, 19.985], [7.572, 1.813, 25.522], [3.008, 2.833, 21.34], [4.763, 1.809, 25.474], [9.961, 3.555, 23.507], [3.465, 0.059, 25.098], [8.942, 5.85, 15.807], [1.993, 0.058, 23.706], [7.242, 0.064, 23.709], [1.862, 8.952, 19.926], [0.877, 1.809, 23.988], [0.225, 2.752, 20.38], [0.879, 8.809, 23.99], [2.321, 8.81, 25.52], [2.32, 1.812, 25.514], [8.717, 3.559, 25.096], [0.879, 5.308, 23.989], [7.246, 5.811, 20.073], [4.901, 5.959, 16.82], [2.846, 1.466, 14.887], [6.13, 8.813, 23.997], [4.599, 8.879, 15.682], [10.161, 6.869, 21.314], [5.953, 5.44, 21.851], [4.713, 0.062, 23.515], [4.596, 7.054, 21.401], [1.667, 4.064, 20.614], [8.716, 0.062, 25.098], [7.574, 5.31, 25.525], [8.157, 2.093, 16.224], [10.015, 1.81, 25.467], [4.763, 5.311, 25.473], [1.991, 7.059, 23.707], [6.127, 1.812, 23.998], [5.651, 7.157, 19.708], [4.034, 0.592, 17.425], [3.466, 7.058, 25.099], [3.463, 3.559, 25.098], [9.158, 9.62, 20.362], [9.96, 7.058, 23.507], [4.763, 8.809, 25.47], [1.903, 1.801, 18.281], [2.32, 5.309, 25.519], [0.372, 10.267, 19.424], [10.377, 8.738, 16.367], [8.719, 7.06, 25.098], [7.573, 8.816, 25.524], [5.787, 8.78, 21.927], [10.423, 1.732, 18.766], [8.686, 8.958, 18.558], [4.712, 7.06, 23.514], [10.015, 5.308, 25.464], [4.712, 3.56, 23.515], [1.992, 3.561, 23.702], [10.015, 8.805, 25.466], [5.895, 10.415, 19.796], [1.609, 4.684, 18.728], [8.542, 1.02, 19.962], [0.922, 5.384, 21.902], [6.917, 5.605, 16.255], [6.405, 6.688, 14.591], [7.241, 7.063, 23.714], [6.684, 1.789, 19.511], [4.8, 3.627, 21.253], [0.364, 8.825, 21.595], [8.379, 7.795, 20.926], [3.611, 5.364, 20.617], [6.815, 3.67, 16.004], [3.277, 8.62, 21.355], [7.662, 9.128, 16.259], [6.403, 9.017, 14.496], [6.576, 3.826, 19.978], [2.502, 9.987, 15.813], [0.158, 5.916, 12.608], [6.768, 1.466, 17.609], [2.195, 8.021, 13.609], [0.571, 1.872, 13.436], [10.488, 7.141, 14.558], [5.561, 9.015, 17.944], [9.401, 0.565, 17.083], [4.824, 2.307, 15.636], [7.056, 5.834, 12.459], [7.402, 1.704, 12.856], [3.8, 6.306, 14.664], [5.71, 1.752, 21.705], [9.204, 5.43, 20.209], [6.522, 1.157, 14.845], [9.422, 3.1, 17.569], [3.754, 3.135, 12.232], [3.111, 8.372, 18.423], [0.795, 7.234, 19.602], [2.345, 1.927, 10.902], [10.042, 5.51, 17.901], [8.726, 10.13, 11.565], [3.078, 6.183, 18.069], [7.576, 5.952, 18.128], [9.148, 1.997, 14.469], [4.274, 3.953, 14.203]]}, "structure_after_r2SCAN": {"cell_angstrom": [10.5, 10.5, 31.0], "elements": "Si O Si Si Si O O O O Si O O Si O O O O O Si O O Si O O Si Si O Si O Si O O O O Si O O Si O Si O O O Si Si O Si Si Si O Si O O O Si O O O O O O O O Si O O O O O Si O O Hf O Hf O O O O O O Hf O O O Hf Hf O Hf O O Hf Hf Hf O O Hf O Hf O O Hf Hf Hf O Hf O O O Hf O O Hf Hf Hf O O O O O O Hf O O Hf O O O O O O O O O O Hf O O Hf Hf O O O O O O Gd O La O O O Gd La La O Gd La Gd La O O O O Gd O O O La O Gd O O O", "tags": "000010011100010000011100110110011101101110000110110000111001101111001000221212122212212122222111211121122122221122122121122111222221111112111111111111111111111111111111111111", "positions_angstrom": [[8.664, 9.329, 6.469], [10.185, 8.838, 6.408], [7.684, 6.596, 6.322], [7.259, 2.282, 8.748], [8.855, 8.643, 11.429], [2.057, 10.131, 6.39], [5.978, 1.662, 7.954], [4.868, 7.174, 12.272], [3.789, 10.014, 12.624], [2.678, 2.296, 9.42], [9.453, 3.037, 5.475], [3.985, 9.291, 7.865], [4.941, 5.082, 6.495], [10.223, 8.287, 10.616], [10.035, 4.465, 7.724], [1.264, 8.725, 8.454], [8.048, 9.364, 7.989], [1.68, 3.224, 8.521], [7.469, 8.053, 8.789], [5.162, 1.589, 11.648], [3.625, 7.357, 9.816], [5.017, 10.483, 11.63], [6.226, 5.941, 5.979], [8.746, 0.332, 5.859], [5.194, 4.3, 9.375], [4.019, 6.482, 11.117], [8.416, 2.32, 7.633], [9.353, 0.918, 10.477], [4.058, 3.205, 9.591], [5.539, 1.998, 6.408], [4.389, 0.881, 6.138], [6.424, 10.058, 12.289], [1.198, 10.363, 13.301], [7.873, 1.337, 9.897], [3.386, 0.126, 7.179], [1.49, 3.87, 12.638], [0.603, 4.95, 10.19], [2.026, 5.938, 6.343], [9.743, 2.129, 11.403], [3.251, 1.707, 18.33], [6.714, 3.693, 9.338], [6.88, 1.986, 5.486], [7.811, 8.13, 5.721], [4.512, 8.522, 9.166], [0.859, 4.606, 8.638], [10.475, 0.207, 9.55], [1.103, 5.162, 11.74], [1.22, 8.806, 6.832], [2.263, 9.43, 12.503], [5.098, 5.288, 10.666], [9.922, 4.499, 6.095], [8.8, 5.603, 5.7], [1.813, 5.718, 7.944], [5.887, 7.891, 8.648], [8.966, 9.745, 16.777], [8.534, 8.06, 12.879], [1.773, 6.555, 15.974], [4.932, 5.23, 8.099], [3.539, 5.602, 5.877], [1.978, 9.398, 10.903], [2.682, 5.745, 11.64], [0.9, 5.006, 5.579], [4.826, 9.706, 10.229], [0.761, 9.284, 9.863], [7.757, 7.996, 10.379], [6.893, 3.822, 12.432], [4.967, 3.49, 6.184], [1.839, 7.519, 6.09], [4.364, 2.85, 18.768], [8.409, 1.913, 6.062], [7.998, 6.759, 7.937], [3.024, 1.074, 8.423], [5.894, 5.739, 23.537], [7.005, 3.989, 23.246], [4.49, 10.777, 20.971], [9.726, 0.487, 23.049], [2.994, 0.644, 19.572], [7.336, 2.24, 25.06], [2.923, 3.154, 20.931], [4.527, 2.237, 25.012], [9.726, 3.982, 23.044], [3.229, 0.486, 24.635], [8.884, 6.098, 15.535], [1.757, 0.486, 23.243], [7.007, 0.491, 23.247], [1.706, 9.334, 19.487], [0.642, 2.236, 23.526], [0.171, 2.985, 20.087], [0.644, 9.236, 23.528], [2.085, 9.238, 25.058], [2.084, 2.239, 25.052], [8.481, 3.987, 24.633], [0.643, 5.735, 23.527], [7.133, 6.206, 19.738], [4.869, 6.228, 16.617], [3.087, 1.766, 14.36], [5.894, 9.241, 23.535], [4.58, 9.028, 15.45], [10.032, 7.258, 20.888], [5.775, 5.863, 21.426], [4.478, 0.489, 23.052], [4.406, 7.462, 20.992], [1.527, 4.367, 20.316], [8.481, 0.489, 24.635], [7.338, 5.738, 25.062], [8.144, 2.371, 15.881], [9.779, 2.238, 25.005], [4.528, 5.738, 25.011], [1.756, 7.486, 23.244], [5.891, 2.24, 23.536], [5.47, 7.503, 19.316], [3.965, 0.944, 17.051], [3.23, 7.486, 24.636], [3.227, 3.986, 24.635], [8.995, 10.03, 20.074], [9.724, 7.486, 23.045], [4.527, 9.236, 25.008], [1.754, 2.086, 17.809], [2.084, 5.736, 25.057], [0.176, 10.601, 19.051], [10.275, 8.992, 16.215], [8.483, 7.487, 24.636], [7.337, 9.243, 25.062], [5.578, 9.191, 21.481], [10.311, 2.056, 18.43], [8.425, 9.402, 18.293], [4.476, 7.487, 23.052], [9.779, 5.735, 25.002], [4.476, 3.987, 23.053], [1.756, 3.988, 23.24], [9.779, 9.232, 25.004], [5.729, 10.826, 19.398], [1.504, 4.937, 18.445], [8.407, 1.424, 19.634], [0.76, 5.783, 21.484], [6.879, 5.88, 16.031], [6.368, 6.813, 14.358], [7.006, 7.49, 23.252], [6.577, 2.173, 19.184], [4.657, 4.031, 20.811], [0.214, 9.216, 21.2], [8.241, 8.16, 20.545], [3.437, 5.736, 20.26], [6.868, 3.976, 15.756], [3.103, 9.021, 20.916], [7.6, 9.36, 15.948], [6.404, 9.04, 14.176], [6.444, 4.223, 19.581], [2.611, 10.236, 15.534], [0.031, 6.029, 12.516], [6.676, 1.877, 17.288], [2.21, 8.083, 13.396], [0.583, 1.984, 13.148], [10.481, 7.412, 14.394], [5.615, 9.244, 17.637], [9.277, 0.864, 16.776], [4.946, 2.643, 15.6], [7.132, 5.868, 12.325], [7.417, 1.783, 12.614], [3.778, 6.494, 14.479], [5.554, 2.162, 21.269], [9.061, 5.768, 19.897], [6.559, 1.482, 14.648], [9.364, 3.418, 17.255], [3.684, 3.048, 12.463], [2.939, 8.786, 18.002], [0.712, 7.582, 19.212], [2.25, 1.944, 10.91], [9.986, 5.785, 17.595], [8.887, 10.264, 11.543], [2.99, 6.523, 17.85], [7.513, 6.443, 17.838], [9.15, 2.218, 14.169], [4.343, 4.286, 14.164]]}, "run_times": ["melt and quench of 2 cells with the learned potential PET-MAD, 64 runs (174 atoms): 2,532 to 4,941 s each on 4 vCPUs (AMD EPYC, Intel Xeon).", "r²SCAN relaxation in VASP, 127 runs (174 atoms): 2,236 to 8,205 s each on 16 vCPUs (AMD EPYC, Intel Xeon).", "HSE06 single point in VASP, 4 runs (174 atoms): 1,864 to 2,504 s each on 16 vCPUs (AMD EPYC, Intel Xeon)."]}